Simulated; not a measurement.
{"formula": "Ce2PuN2Te2", "space_group": "C2/m", "property": "orbital make-up of the electronic states", "method": {"name": "r²SCAN, with Löwdin's projections of the states", "program": "our DFT code", "known_error": "In our tests on 61 crystals, our DFT code and VASP agreed within 0.05 eV on a centre and 1 point on a share nine times in ten, but another choice of orbitals often changes a share by 10 to 60% of itself, and typically moves a centre by 0.1 eV, or by 0.3 for an early metal's d and 0.7 for a metal's p."}, "notes": ["Our DFT code projects the states on free atoms' orbitals, made orthogonal by Löwdin's method, and our own script averages over energy, so counts and shares are approximate.", "A shell's centre is the mean energy of the middle 80% of its filled states, over all its element's atoms, and its marks are the means around their 10% and 90% points. Its count includes its share of the bonds, so a formally empty shell has one too.", "What a shell has below the lowest energy that is counted, as in the 2s bands of N, O and F, is left out, so its count can be short.", "Energies are from the Fermi level, and states are counted down to −12 eV, or −17 for Te 5s. A shell may have gaps between its marks, so its centre is a mean and needn't be a level. Weight in a distant band can pull a mark far out, and the centre too.", "In reality the 5f states of Pu are much changed by spin–orbit coupling and by correlation, which are left out, so their figures are only a rough guide.", "Densities of states are of both spins, and are converged to about 5%, except beside narrow peaks and in dips. Those at the Fermi level are averaged over about 0.1 eV, so beside a steep edge they take in its tail.", "The rest of the states lies in shells that aren't named, such as most elements' outer s, or in no orbital, as between the atoms. Most metals' empty p shells aren't projected on, so their neighbours' counts and shares take in part of that weight.", "The d shells of Ce and Pu are wide enough to take in part of the neighbours' states, so their weight in the filled states and at the Fermi level can be too high.", "These states are calculated without spin–orbit coupling, which would split Ce 4f and Te 5p.", "The remaining notes are on the crystal's structure and ground state.", "r²SCAN leaves the 4f electron of trivalent Ce at the Fermi level, which can make an insulator a metal. A partly filled 4f shell has several states in r²SCAN, and a calculation can end in one that is up to 0.1 eV per atom above the lowest.", "A partly filled 5f shell has several states in r²SCAN, and a calculation can end in one that is up to 0.1 eV per atom above the lowest, with another gap and another ranking of the magnetic orders. In our tests, r²SCAN's volumes for metals with moments on plutonium ran from 6% too small to 10% too large.", "The ground state's moments on plutonium are the spins alone, without the orbital moments that spin–orbit coupling brings. The real moments on plutonium, and their order, may be quite different, and in many such metals they vanish.", "DFT can miss strong correlation in the 5f bands of plutonium, so the real states at the Fermi level may be quite different.", "r²SCAN can give a metal moments that are too large, or that the real one lacks, and can choose the wrong order."], "structure": {"cell": {"a": 12.574, "b": 4.079, "c": 7.816, "beta": 122.41}, "sites": [["Ce", "4i", 0.1965, 0, 0.7742], ["Pu", "2a", 0, 0, 0], ["N", "4i", 0.195, 0, 0.0723], ["Te", "4i", 0.4274, 0, 0.6553]], "relaxed_in": "r²SCAN", "starting_structure": "a calculated one from the Alexandria database"}, "values": {"filled_shells": {"Ce 5d": {"electrons_per_atom": 1.6, "centre_eV": -3.28, "lower_mark_eV": -5.8, "upper_mark_eV": -1.8}, "Ce 4f": {"electrons_per_atom": 1.1, "centre_eV": -0.69, "lower_mark_eV": -2.9, "upper_mark_eV": -0.1}, "Pu 6d": {"electrons_per_atom": 2.1, "centre_eV": -3.91, "lower_mark_eV": -10.0, "upper_mark_eV": -1.9}, "Pu 5f": {"electrons_per_atom": 5.2, "centre_eV": -1.44, "lower_mark_eV": -2.9, "upper_mark_eV": -0.5}, "N 2p": {"electrons_per_atom": 3.8, "centre_eV": -3.06, "lower_mark_eV": -4.1, "upper_mark_eV": -1.8}, "Te 5s": {"electrons_per_atom": 1.6, "centre_eV": -11.3, "lower_mark_eV": -11.7, "upper_mark_eV": -10.3}, "Te 5p": {"electrons_per_atom": 4.4, "centre_eV": -2.89, "lower_mark_eV": -4.3, "upper_mark_eV": -1.7}}, "states_at_the_fermi_level_per_eV_per_atom": 0.52, "mean_states_per_eV_per_atom_in_ranges_from_the_fermi_level": {"−1.5 to 0 eV": 0.59, "−0.3 to 0 eV": 0.95, "0 to 0.3 eV": 0.61, "0 to 1.5 eV": 2.06}, "shares_at_the_fermi_level_percent": {"Ce 4f": 61, "Pu 5f": 26, "Ce 5d": 4, "Pu 6d": 4, "Te 5p": 2, "N 2p": 1, "the rest": 1}, "states_at_the_fermi_level_per_eV_per_atom_of_its_element": {"Ce 5d": 0.073, "Ce 4f": 1.12, "Pu 6d": 0.14, "Pu 5f": 0.95, "N 2p": 0.026, "Te 5s": 0.004, "Te 5p": 0.038}}, "ground_state": {"method": "r²SCAN", "program": "our DFT code", "energy_above_hull_meV_per_atom": 3, "magnetic_order": "ferromagnetic"}, "notes_on_the_results": {"notes": ["Within 1.5 eV of the Fermi level the density of states, per eV and atom and averaged over about 0.1 eV, is highest (6.24) at +1.45 eV. Unaveraged, it is under 0.002, as in a gap or a very light band, from about −0.52 to −0.27 eV."]}, "run_times": {"this_property": ["Our DFT code, r²SCAN single point with density of states (7 atoms, 10×10×10 k-mesh, 18×18×18 k-mesh for the density of states, spin-polarised): 6.8 min on 16 vCPUs (Intel Xeon)."]}}